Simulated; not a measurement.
{"material": "amorphous La₅₉Hf₄₁ oxide", "nominal_atomic_percent": {"Hf": 15.16, "La": 21.81, "O": 63.03}, "how_its_cells_were_made": "The learned potential PET-MAD-S 1.6 cooled 6 melts of about 100 atoms (starting temperature 4300 to 4500 K) at 95 to 290 K/ps, with its pressure corrected to DFT's, to 45% of their starting temperature, and then to 300 K in a few ps. VASP, in r²SCAN+rVV10 without spin, then relaxed each glass's atoms and volume at 0 K. Springs kept the hot anions from pairing. So fast a quench leaves more disorder than a real glass has, and the composition may really crystallise or unmix.", "cell": "Number 1 of 6. One cell's values scatter about the glass's.", "atoms_in_the_cell": {"Hf": 15, "La": 22, "O": 63}, "structure": {"method": "A learned potential's quench, last relaxed in r²SCAN+rVV10 by our DFT code.", "cubic_cell_side_angstrom": 11.592, "positions_angstrom": {"Hf": [[7.71, 1.38, 0.64], [1.16, 5.96, 3.62], [10.84, 7.27, 0.02], [11.1, 0.45, 4.55], [8.13, 2.64, 5.35], [1.96, 10.48, 5.83], [3.76, 5.34, 1.88], [4.51, 10.46, 8.52], [10.82, 1.93, 10.15], [6.86, 3.8, 2.73], [6.76, 7.3, 1.28], [4.9, 2.73, 11.08], [11.03, 11.29, 0.8], [9.2, 6.59, 8.21], [5.0, 9.13, 4.1]], "La": [[10.97, 3.75, 7.07], [10.66, 10.93, 7.87], [4.68, 7.51, 10.33], [3.26, 3.8, 5.12], [8.22, 4.73, 10.96], [7.61, 1.46, 8.58], [4.9, 10.88, 0.48], [6.77, 6.42, 5.36], [3.34, 7.31, 6.74], [1.91, 9.13, 2.37], [5.31, 0.81, 5.42], [8.1, 9.35, 10.52], [2.47, 1.17, 2.42], [5.44, 4.38, 7.99], [7.67, 9.92, 6.5], [10.73, 3.19, 2.42], [8.17, 10.15, 2.66], [1.67, 9.63, 10.32], [9.43, 6.39, 3.06], [10.82, 8.15, 5.66], [2.54, 1.74, 8.01], [2.07, 4.86, 10.04]], "O": [[6.48, 2.45, 4.2], [10.37, 6.07, 6.7], [1.09, 10.75, 4.04], [3.34, 11.45, 9.7], [5.78, 9.58, 9.85], [9.5, 8.57, 7.6], [7.32, 6.41, 7.67], [8.92, 2.36, 10.73], [6.97, 6.98, 10.88], [4.47, 2.58, 6.82], [10.1, 1.67, 8.26], [3.69, 5.95, 8.81], [3.95, 1.47, 0.68], [6.75, 0.22, 1.89], [11.28, 1.73, 0.57], [5.48, 8.41, 6.01], [5.07, 4.68, 3.18], [8.08, 4.58, 4.25], [0.92, 9.31, 7.0], [2.59, 6.88, 2.42], [7.67, 3.44, 7.05], [8.89, 7.98, 1.37], [8.5, 10.87, 8.72], [9.59, 7.39, 10.13], [11.29, 9.22, 0.35], [6.65, 9.29, 0.91], [6.01, 11.37, 7.58], [6.38, 3.14, 0.87], [11.08, 4.95, 3.88], [3.39, 8.8, 8.62], [1.43, 11.05, 1.05], [10.3, 11.36, 2.71], [0.97, 6.98, 10.67], [3.74, 3.09, 9.45], [3.46, 11.28, 6.84], [10.09, 2.24, 5.07], [9.68, 4.81, 9.09], [0.67, 3.07, 9.43], [4.71, 5.54, 6.03], [9.96, 10.58, 5.55], [6.27, 1.05, 10.76], [8.95, 11.25, 0.33], [6.46, 10.41, 4.42], [4.01, 10.3, 2.72], [0.54, 1.8, 3.44], [6.44, 3.68, 9.9], [4.88, 6.71, 0.93], [0.04, 7.64, 3.33], [3.05, 8.97, 4.89], [6.08, 7.71, 3.27], [8.63, 7.99, 4.71], [0.68, 0.46, 6.35], [11.41, 11.56, 10.15], [7.78, 0.85, 6.09], [1.81, 6.12, 5.4], [2.2, 4.31, 2.88], [1.61, 3.5, 6.82], [3.27, 9.02, 0.05], [7.6, 5.49, 1.73], [10.52, 5.51, 0.96], [8.52, 2.59, 2.12], [3.43, 1.6, 4.39], [3.6, 4.33, 0.18]]}}, "density": {"method": "The volume that VASP's r²SCAN+rVV10 gave after the learned potential's quench.", "known_error": "It was 4% from the measured density (root mean square) in 45 oxide glasses and dense films.", "g_per_cm3": 7.19}, "thermal_conductivity": {"method": "Calculated by the harmonic theory of Allen and Feldman, in r²SCAN+rVV10 without spin, by our plane-wave PAW DFT code. That relaxed the cell's atoms again at its volume, to 0.003 eV/Å, and found its force constants by perturbation theory, at 500 eV and Γ. They were interpolated to 4×4×4 wavevectors, with the long-ranged forces of the Born charges. A mode's diffusivity sums its couplings to the others by the heat flux, and we gave that sum's delta function a Gaussian's standard deviation of 0.88 meV, which is four spacings of the lower half of the modes. The modes have Bose–Einstein statistics, and the structure is frozen at every temperature. Anharmonicity, the long free paths of sound waves, any electrons' heat and a film's interfaces are left out.", "known_error": "It usually reads low, and it failed its check on films. For about 55 bulk oxide glasses at room temperature, it gave a median 0.8 of the measured value, and 0.65 to 1.1 for eight in ten. About a quarter of those were measured as diffusivities, which we multiplied by our own heat capacities. For 19 oxide and nitride films the median was 0.8 too, but that range was 0.5 to 1.6, and it predicted the changes between one laboratory's films no better than assuming none. In–Zn and In–Ga–Zn oxides read 0.45 to 0.75, and no oxide of Hf or Zr could be checked. Other temperatures are nearly unchecked, and the cold values can be much lower still, as Si₃N₄'s was at 100 K.", "at_300_k_w_per_m_k": 0.735, "along_x_y_and_z_at_300_k_w_per_m_k": [0.737, 0.732, 0.735], "by_temperature_w_per_m_k": {"100 K": 0.423, "150 K": 0.551, "200 K": 0.638, "250 K": 0.695, "300 K": 0.735, "400 K": 0.781, "500 K": 0.806, "600 K": 0.82}}, "dielectric_response": {"method": "Perturbation theory in r²SCAN+rVV10 by our DFT code, on a shifted 2×2×2 mesh, with the ions' part from the harmonic modes at Γ. One soft mode can dominate that part in a cell.", "known_error": "These weren't themselves checked against measurements. In 356 oxide cells both constants were a median 2% above those of a method in VASP, whose static constant erred by about 25% against measured oxides. That one was 1.6 to 1.8 times too high for five of nine films with much La or Zr, and only 0.4 to 0.6 of the four highest measured constants, those of Nb₂O₅, SrTa₂O₆, LaLuO₃ and a bismuth borate.", "electronic_dielectric_constant": 4.13, "static_dielectric_constant": 21.7, "mean_born_charges_e": {"Hf": 4.6, "La": 4.13, "O": -2.54}}, "notes_on_the_results": {"remarks": ["1 of the 6 melts showed Bragg peaks at first, and ended amorphous only when cooled again, faster."]}, "run_times": ["r²SCAN+rVV10 relaxation, perturbation theory with a field and Allen–Feldman sums in our DFT code (100 atoms): 853 s on 16 vCPUs (AMD EPYC)."]}